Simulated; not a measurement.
{"formula": "NiPt2", "space_group": "Immm", "property": "magnetic moments under pressure", "method": {"name": "r²SCAN, from cells of slightly less and more volume with the shape and atoms relaxed, at 0 K", "program": "dft", "known_error": "In our tests of r²SCAN on three strongly magnetic metals, the net moment's fall with pressure was within 12% of the measured one in two of them, but three times too small in YFe₂, and in 29 crystals whose d ln m/d ln V was 1 or more, another meta-GGA found no magnetic order in half, and typically differed by a factor of two in the rest."}, "notes": ["The values leave out spin–orbit coupling.", "The remaining notes are on the crystal's structure and ground state.", "r²SCAN can give a metal moments that are too large, or that the real one lacks, and can choose the wrong order."], "caution": "Some of these results are doubtful; see the notes after them.", "structure": {"cell": {"a": 2.729, "b": 3.715, "c": 8.269}, "sites": [["Ni", "2a", 0, 0, 0], ["Pt", "4i", 0, 0, 0.3398]], "relaxed_in": "r²SCAN", "starting_structure": "a calculated one from the Alexandria database"}, "values": {"log_moment_slope_with_log_volume": 0.97, "hydrostatic_bulk_modulus_GPa": 241}, "ground_state": {"method": "r²SCAN", "program": "dft", "energy_above_hull_meV_per_atom": 55, "magnetic_order": "ferromagnetic"}, "notes_on_the_results": {"notes": ["With 2% less and more volume (steps of 0.02 in ln V), and the shape and atoms relaxed, in the same magnetic order, the pressure changes by +5.07 and −4.56 GPa, which is a bulk modulus of 241 GPa. Each 1% of volume changes a by 0.31%, b by 0.36% and c by 0.33%.", "The integral of the spin density's size, which is 0.65 μB per atom, changes by −1.99% when squeezed and by +1.90% when stretched, so d ln m/d ln V is 0.97. The net moment changes by −0.031 and +0.030 μB per formula unit.", "Its elastic constants didn't settle whether the structure is mechanically stable, and these results are for it with its symmetry kept.", "The remaining notes are on the crystal's structure and ground state.", "The crystal lies 55 meV per atom above another structure of this formula, one from Alexandria in space group I4/mmm."]}, "run_times": {"this_property": ["r²SCAN relaxation in a fixed cell, 8 runs (3 atoms, 5,184 k-points, spin-polarised): from 17 s to 50 s (both of those: 3 steps) on 16 vCPUs, summing to 3.9 min."]}}